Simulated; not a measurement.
{"subject": "Segregation of Ti in place of Al to the coincidence interface of RuAl(110) with Ta-terminated WC-type TaN(0001)", "series": ["Guests in place of Al at the coincidence interface of RuAl(110) with Ta-terminated WC-type TaN(0001), in which the guest changes", "Ti in place of Al at the interfaces of RuAl (CsCl type), in which the other material or the faces that meet changes"], "method": "Plane-wave PAW r²SCAN, at a cutoff of 510 eV, with no spin–orbit coupling, zero-point energy or entropy. The periodic cell has 284 sites and one guest for every 1.51 nm² of the interface, 10.3 Å from its images. Its size is fixed, and its second interface, whose atoms are held, is 13.0 Å away across the RuAl. The learned potential PET-MAD proposed forms at the interface from 56 starts. r²SCAN relaxed 7 of those forms, mostly the likeliest to be lowest. The perfect crystal, in a cell of 128 sites, was searched likewise. Throughout, the perfect crystal included, the guest replaces one Al atom. It may prefer another sort of site, which isn't compared here. A guest beside a vacancy wasn't tried, and a large one may lie lower there. Nor was it tried on the sites of the TaN or inside that, where it may lie lower. Relaxations ran to 0.015 eV/Å, looser than the program's default, on 3 k-points with a Gaussian smearing of 0.25 eV. Each energy is a single point on 18 k-points, at a smearing of 0.15 eV, with a search for lower electronic states, extrapolated to no smearing. In those the program solves a few k-points and interpolates to the rest, which isn't its default, and the search's trials take a coarser mesh. The other cells' meshes are about as dense. The other methods are such single points on r²SCAN's lowest structures, scaled to their own volume of RuAl: PBEsol (480 eV, lengths × 0.9975) and RPBE (480 eV, lengths × 1.0131). Neighbours are an element's atoms up to 1.25 times as far as its nearest. A segregation energy is a form's energy less that of the guest's lowest form in the perfect crystal, so a negative one means that the interface binds it. Whether the guest would dissolve or precipitate isn't tested.", "known_errors": "In our tests on 6 cases at interfaces, twice the area moved the lowest segregation energy by 0.04 eV on average (8% of the mean size, and at most 0.11 eV), and the change in the work of separation by 0.07 eV on average (8% of the mean size, and at most 0.18 eV). Harder searches on other potentials found a form over 0.05 eV lower, in the bulk or at the interface, in none of 20 random cases, and on the faces in 4 of 20. None of those tests had a compound wire or SiO2. ", "lab_check": "Too few measurements could be compared to pass or fail our segregation energies at interfaces. Against the only one, a loosely measured enthalpy at Al's interface with Al₂O₃, r²SCAN bound the guest too weakly, by 57% of the measured size.", "clean_interface": {"method": "r²SCAN", "surface_cells_of_wire_and_partner": [6, 10], "angle_between_their_shortest_lattice_vectors_deg": 24.7, "wire_strain_percent": 0, "partner_principal_strains_percent": [1.6, -0.5], "wire_thickness_A": 13.0, "partner_thickness_A": 11.1, "wire_atoms_in_a_full_layer": 24, "wire_atoms_added_at_the_interface": 0, "wires_outer_layers": [{"atoms": 24, "spacing_from_the_partners_first_layer_A": 2.37}], "pairs_across_the_interface": {"Al-N": {"shortest_A": 3.94}, "Al-Ta": {"shortest_A": 2.65, "within_3.49_A": {"pairs_per_nm2": 17.2, "mean_A": 2.93}}, "Ru-N": {"shortest_A": 3.7}, "Ru-Ta": {"shortest_A": 2.45, "within_3.79_A": {"pairs_per_nm2": 31.8, "mean_A": 3.04}}}, "work_of_separation_J_m2": 5.07, "work_of_parting_one_layer_within_the_wire_J_m2": 4.23, "found_by": "learned potentials' searches over translations and the number of the wire's formula units, with the lowest forms relaxed in r²SCAN. The orientation and termination were chosen, and the interface was kept sharp."}, "in_the_perfect_crystal": [{"form": "in place of Al", "r²SCAN": {"site_without_the_guest": {"neighbours": "8 Ru at a mean 2.58 Å and 6 Al at a mean 2.98 Å", "Voronoi_volume_A3": 13.3}, "guest_to_neighbours_A": {"Ru": [2.61, 2.61, 2.61, 2.61, 2.61, 2.61, 2.61, 2.61], "Al": [2.98, 2.98, 2.98, 2.98, 2.98, 2.98]}, "guest_Voronoi_volume_A3": 13.5, "largest_move_of_the_host_A": 0.02, "guest_Bader_charge_e": 1.5}}], "at_the_interface": [{"form": "in place of Al, 3.3 Å from the plane", "such_places_per_nm2": 1.32, "r²SCAN": {"site_without_the_guest": {"neighbours": "8 Ru at a mean 2.64 Å and 6 Al at a mean 2.96 Å", "Voronoi_volume_A3": 13.7}, "guest_to_neighbours_A": {"Ru": [2.57, 2.57, 2.59, 2.59, 2.6, 2.61, 2.85, 2.88], "Al": [2.88, 2.91, 2.93, 3.0, 3.01, 3.04]}, "guest_Voronoi_volume_A3": 14.0, "largest_move_of_the_host_A": 0.03, "guest_Bader_charge_e": 1.48, "segregation_energy_eV": 0.03}}, {"form": "in place of Al, 3.2 Å from the plane", "such_places_per_nm2": 1.32, "r²SCAN": {"site_without_the_guest": {"neighbours": "8 Ru at a mean 2.62 Å and 6 Al at a mean 2.97 Å", "Voronoi_volume_A3": 13.6}, "guest_to_neighbours_A": {"Ru": [2.58, 2.59, 2.59, 2.59, 2.6, 2.61, 2.77, 2.83], "Al": [2.89, 2.92, 2.95, 3.0, 3.0, 3.03]}, "guest_Voronoi_volume_A3": 13.9, "largest_move_of_the_host_A": 0.04, "guest_Bader_charge_e": 1.49, "segregation_energy_eV": 0.03}}, {"form": "in place of Al, 3.3 Å from the plane (the tightest site)", "such_places_per_nm2": 1.32, "r²SCAN": {"site_without_the_guest": {"neighbours": "8 Ru at a mean 2.62 Å and 6 Al at a mean 2.96 Å", "Voronoi_volume_A3": 13.5}, "guest_to_neighbours_A": {"Ru": [2.55, 2.55, 2.58, 2.59, 2.6, 2.64, 2.78, 2.79], "Al": [2.88, 2.95, 2.95, 2.96, 2.99, 3.0]}, "guest_Voronoi_volume_A3": 13.7, "largest_move_of_the_host_A": 0.03, "guest_Bader_charge_e": 1.49, "segregation_energy_eV": 0.13}}, {"form": "in place of Al, 3.3 Å from the plane", "such_places_per_nm2": 1.32, "r²SCAN": {"site_without_the_guest": {"neighbours": "8 Ru at a mean 2.62 Å and 6 Al at a mean 2.95 Å", "Voronoi_volume_A3": 13.5}, "guest_to_neighbours_A": {"Ru": [2.54, 2.56, 2.58, 2.58, 2.62, 2.64, 2.77, 2.81], "Al": [2.87, 2.94, 2.95, 2.96, 2.98, 3.01]}, "guest_Voronoi_volume_A3": 13.8, "largest_move_of_the_host_A": 0.03, "guest_Bader_charge_e": 1.49, "segregation_energy_eV": 0.14}}, {"form": "in place of Al, 3.4 Å from the plane", "such_places_per_nm2": 1.32, "r²SCAN": {"site_without_the_guest": {"neighbours": "8 Ru at a mean 2.61 Å and 6 Al at a mean 2.98 Å", "Voronoi_volume_A3": 13.5}, "guest_to_neighbours_A": {"Ru": [2.52, 2.55, 2.58, 2.59, 2.63, 2.63, 2.67, 2.86], "Al": [2.86, 2.93, 2.94, 2.98, 3.02, 3.12]}, "guest_Voronoi_volume_A3": 13.7, "largest_move_of_the_host_A": 0.03, "guest_Bader_charge_e": 1.48, "segregation_energy_eV": 0.15}}, {"form": "in place of Al, 3.4 Å from the plane", "such_places_per_nm2": 1.32, "r²SCAN": {"site_without_the_guest": {"neighbours": "8 Ru at a mean 2.61 Å and 6 Al at a mean 2.97 Å", "Voronoi_volume_A3": 13.5}, "guest_to_neighbours_A": {"Ru": [2.52, 2.55, 2.58, 2.62, 2.63, 2.63, 2.65, 2.84], "Al": [2.86, 2.93, 2.95, 2.97, 3.01, 3.09]}, "guest_Voronoi_volume_A3": 13.7, "largest_move_of_the_host_A": 0.03, "guest_Bader_charge_e": 1.49, "segregation_energy_eV": 0.17}}, {"form": "in place of Al, 1.3 Å from the plane (the roomiest site)", "such_places_per_nm2": 1.32, "r²SCAN": {"site_without_the_guest": {"neighbours": "6 Ru at a mean 2.59 Å, 4 Ta at a mean 3.21 Å and 4 Al at a mean 2.99 Å", "Voronoi_volume_A3": 14.7}, "guest_to_neighbours_A": {"Ru": [2.51, 2.52, 2.6, 2.61, 2.66, 2.71], "Ta": [2.9, 2.9, 3.52, 3.54], "Al": [2.9, 2.9, 3.07, 3.12]}, "guest_Voronoi_volume_A3": 14.8, "largest_move_of_the_host_A": 0.05, "guest_Bader_charge_e": 1.38, "segregation_energy_eV": 0.34}}], "lowest_form": {"segregation_energy_eV": {"r²SCAN": 0.03, "PBEsol": 0.01, "RPBE": 0.0}, "agreement": "In r²SCAN, PBEsol and RPBE the value is within 0.05 eV of zero."}, "cohesion": {"method": "The cell is parted between its two materials by 13 Å of vacuum, with a dipole correction, and relaxed. The change in the work of separation is the guest's energy on the faces less that in its lowest form at the interface (Rice and Wang's measure), so a positive one strengthens it and a negative one embrittles it. This is ideal brittle parting, with no plasticity, and it matters only as far as the guest gathers there. r²SCAN relaxed 2 of the potential's forms on the faces. The two materials stay joined at the cell's second interface.", "lab_check": "This sort missed its lab check, of the sign of a guest's effect on adhesion. With the guest in the lowest form that counted on either face, r²SCAN (in some cases r²SCAN+rVV10) had the right sign in 12 of 13 cases where it lowers a measured adhesion, and in 6 of 11 where it raises one (3 of 11 before we found values on oxides' faces unsound, and stopped counting them). With the guest kept on the wire's face those were 9 of 13 and 9 of 11. Most of the measurements are loose, and a bare face can be far more reactive than a real one.", "doubts": ["Some of these results are doubtful; see the notes after them."], "with_the_guest_on_the_face_of_the_wire": {"form": "in place of Al, 2.1 Å beneath the outermost plane of the face of RuAl", "r²SCAN": {"site_without_the_guest": {"neighbours": "8 Ru at a mean 2.58 Å and 6 Al at a mean 2.98 Å", "Voronoi_volume_A3": 13.2}, "guest_to_neighbours_A": {"Ru": [2.58, 2.59, 2.6, 2.6, 2.6, 2.61, 2.62, 2.64], "Al": [2.94, 2.95, 2.97, 2.98, 3.0, 3.02]}, "guest_Voronoi_volume_A3": 13.5, "largest_move_of_the_host_A": 0.06, "guest_Bader_charge_e": 1.51, "change_in_work_function_eV": 0.0, "segregation_energy_eV": -0.07}, "change_in_work_of_separation_eV_per_guest": {"r²SCAN": -0.1, "PBEsol": -0.07, "RPBE": -0.05}, "at_this_coverage": {"r²SCAN": {"J_m2": -0.01, "percent_of_the_clean_work": -0.2}}, "agreement": "In r²SCAN and PBEsol it lowers the work of this parting, which may not be the easiest. In RPBE the value is within 0.05 eV of zero. They span 0.05 eV, or 50% of the largest."}, "with_the_guest_on_the_face_of_the_other_material": "No form there counted, so there's no value, though that parting may be the easier one.", "notes_on_the_results": {"doubts": ["In r²SCAN, on the faces, the cell without the guest is magnetic, which may be an artefact.", "The clean RuAl parts more easily within itself, so this isn't where the joint would break, and its own atoms may also gain by staying on the other face."]}}, "structure": {"about": "The lowest form at the interface, relaxed in r²SCAN, in Å, from the guest outwards. The interface is normal to z.", "cell": [[5.965, 8.436, 0.0], [-11.931, 8.436, 0.0], [0.605, -0.431, 24.019]], "atoms": "Ti 0.00 0.00 0.00; Ru 1.52 0.04 -2.08; Ru 1.54 -2.07 0.05; Ru -1.51 -2.10 0.07; Ru -1.50 2.11 0.00; Ru -1.51 0.02 -2.12; Ru 1.47 2.15 0.07; Ru 1.59 0.03 2.37; Ru -1.78 -0.08 2.27; Al -0.12 1.94 2.12; Al 0.02 -2.05 2.08; Al 0.00 -2.06 -2.08; Al 0.01 2.12 -2.12; Al 3.00 0.08 0.09; Al -3.04 0.01 -0.03; Al -3.06 2.10 1.84; Al 0.03 -4.15 0.09; Al 0.01 0.05 -4.19; Al 3.00 -2.07 -2.11; Al -2.98 -2.10 -2.13; Al 2.99 2.16 -2.07; Al 3.14 -1.92 2.10; Al -0.07 4.23 -0.03; Al -2.98 2.13 -2.15; Al 3.02 2.17 2.08; Al -3.10 -2.27 2.12; Ta -0.89 0.31 4.54; Ru 1.22 4.14 2.25; Ru 1.49 -4.16 -2.05; Ru -1.48 -4.17 -2.05; Ru 1.51 -2.05 -4.20; Ru 4.47 0.05 -2.05; Ru 4.48 -2.04 0.00; Ru -1.48 -2.06 -4.22; Ru -4.47 -2.13 0.00; Ru -4.47 0.01 -2.12; Ru 1.49 4.24 -2.09; Ru 1.75 -4.06 2.24; Ru -1.49 4.23 -2.12; Ta 1.38 -1.49 4.53; Ru 1.51 2.15 -4.22; Ru -1.48 2.14 -4.26; Ru -4.53 2.13 -0.05; Ru 4.51 2.17 0.05; Ru -1.42 -4.18 2.37; Ru -1.61 4.16 2.31; Ta 1.69 1.57 4.54; Ru -4.59 -0.06 2.32; Al 3.02 0.05 -4.18; Al -2.99 -4.22 0.07; Al -3.00 4.22 0.00; Al 3.07 -4.18 -0.01; Al -2.99 0.03 -4.27; Ru 4.74 0.16 2.24; Ta -1.30 -2.65 4.54; Ta -0.58 3.27 4.55; Ta -3.57 -0.95 4.55; Al 0.02 -4.17 -4.17; Ta -3.32 1.98 4.48; Al -5.97 -0.01 0.00; Al 0.01 4.24 -4.25; Ta 3.97 -0.23 4.54; Al 6.04 0.06 -0.01; N -0.28 -1.29 6.02; N 0.04 1.69 6.04; Ta 0.99 -4.45 4.54; Ru 1.51 -6.26 0.00; N 2.35 -0.05 6.01; Ru 1.51 0.07 -6.29; Al 0.15 -6.14 2.10; Ru 4.51 -4.18 -2.10; Ru 4.49 -2.08 -4.22; Ru -4.47 4.24 -2.11; Ru 4.49 2.16 -4.20; Ru -4.47 -2.08 -4.27; Ru -1.45 0.06 -6.36; Ru -4.46 2.12 -4.27; Ru -1.54 6.35 -0.05; N -2.62 0.42 5.98; Al -0.07 6.31 1.84; Al 2.98 -4.18 -4.14; Ru 4.58 -4.15 2.32; Al -2.97 -4.17 -4.17; Ru -4.48 4.28 2.31; Al 0.07 -2.05 -6.28; Al 6.02 -2.03 1.85; Al 0.01 -6.28 -2.10; Al -5.95 2.14 2.07; Al -5.96 -2.09 -2.15; Al 5.98 -2.06 -2.12; Al -2.97 4.23 -4.23; Ta 3.71 -3.23 4.54; Al -5.96 2.13 -2.19; Ta 2.09 4.52 4.53; Al 0.04 2.18 -6.38; Ta 4.36 2.72 4.53; N 2.05 -3.04 6.01; N -2.94 -2.53 6.04; Al 3.04 -6.25 1.86; N 2.71 2.93 6.02; N -2.33 3.38 5.97; Al 5.97 0.04 -4.14; Al 3.00 -6.28 -2.12; Al 3.00 -2.04 -6.32; Al 5.99 -4.15 0.01; Ta -3.01 4.89 4.51; Al -5.96 0.02 -4.23; Al 3.05 2.17 -6.29; Al -2.97 6.36 2.07; Al -2.95 -2.04 -6.39; Al -2.98 6.35 -2.19; Al -2.98 2.11 -6.41; N -0.63 -4.27 6.01; Ta -0.97 0.27 7.42; Ta -6.00 0.67 4.51; N 0.36 4.64 5.98; Ta -0.33 6.19 4.48; Ru -1.48 -4.15 -6.29; Ru 1.55 -4.18 -6.27; Ru -7.39 2.13 -0.05; Ta 1.39 -1.46 7.43; Ru 1.50 -6.29 -4.22; Ru 4.53 0.04 -6.27; Ru -4.42 6.36 -0.05; Ru -7.45 0.02 -2.11; Ta 1.70 1.52 7.43; Ru 7.49 0.04 -2.09; Ru -1.48 6.34 -4.27; Ru -7.46 0.06 2.31; Ru 1.53 4.28 -6.36; Ru -1.51 4.24 -6.39; Ru -4.49 0.02 -6.40; N 4.75 -1.75 5.98; Ru 7.56 0.07 2.32; N 5.04 1.18 6.01; Ta -1.28 -2.70 7.43; N -5.32 -0.84 5.97; Ta 6.46 -1.88 4.48; N -5.04 2.10 5.96; Ta -0.67 3.23 7.41; Ta 6.70 0.99 4.53; Ta -5.75 3.64 4.50; Ta -3.65 -0.99 7.41; Ta 3.48 -6.10 4.48; Ta -3.35 1.96 7.38; Al 0.14 0.19 -8.40; Al -5.96 4.23 -4.21; Ta 4.07 -0.20 7.42; N 1.77 -5.97 5.98; Ta 1.09 -4.42 7.42; Al 3.03 0.08 -8.16; Ru 4.42 -4.19 -6.29; N 4.47 -4.69 5.97; Ru -4.47 4.20 -6.34; Ru -1.23 -1.96 -8.54; Ru -7.47 2.13 -4.24; Ru -4.49 6.35 -4.24; Al -2.95 0.05 -8.38; Ta 3.77 -3.14 7.41; Al 0.02 -6.25 -6.32; Al 3.01 -8.37 0.01; Ta 2.01 4.48 7.42; N -2.06 6.31 5.96; Al 5.95 -2.12 -6.34; N -0.29 -1.30 8.86; Al -6.03 2.11 -6.32; Al 0.00 6.32 -6.41; Ru 1.59 -2.04 -8.63; Ru 1.75 2.26 -8.54; N 0.01 1.66 8.86; Ta 4.38 2.76 7.43; Ru -1.41 2.14 -8.68; N -4.76 5.02 5.96; Al 0.05 -4.14 -8.16; N 2.39 -0.05 8.87; N -2.66 0.41 8.84; Ta -3.06 4.91 7.39; Al 0.03 4.26 -8.38; Al 2.97 -6.34 -6.34; Al -3.04 6.33 -6.31; Ta -2.77 7.86 4.50; N 7.45 -0.47 5.97; Ta -6.04 0.69 7.39; N 2.09 -3.01 8.87; Ta -0.37 6.18 7.38; N -2.97 -2.56 8.86; Ru 7.40 0.03 -6.28; N 2.69 2.91 8.86; Al -2.84 -4.03 -8.40; N -2.37 3.36 8.83; Ru -7.45 -0.02 -6.34; N -7.74 0.80 5.96; Al 2.99 -4.18 -8.39; N -0.59 -4.27 8.87; Al -3.09 4.06 -8.45; Al -8.94 0.02 -4.21; Ru 4.47 -2.04 -8.63; Ru -4.40 -2.08 -8.68; N 0.32 4.63 8.84; Ta 6.46 -1.87 7.39; Ru 4.58 2.18 -8.63; Ru -4.74 2.03 -8.59; Ta -5.76 3.63 7.39; Ta 6.76 1.08 7.41; Ta 3.48 -6.09 7.39; N 4.78 -1.73 8.86; N 5.07 1.21 8.87; Al 5.97 0.03 -8.39; Ta -0.99 0.25 10.29; N -5.35 -0.86 8.83; N -5.05 2.10 8.83; Al -6.08 -0.15 -8.45; Ta 1.39 -1.46 10.31; Ta 1.69 1.50 10.30; Ta -1.30 -2.72 10.30; Ru 1.48 -6.26 -8.63; Ru -1.76 6.25 -8.59; Ta -0.68 3.22 10.28; N 1.79 -5.95 8.86; Ta 0.72 -1.11 -10.84; Ta -3.66 -1.00 10.28; N 4.49 -4.68 8.85; Ta -1.61 0.63 -10.84; Ta -3.35 1.96 10.27; Al -6.04 4.21 -8.18; Ta 0.98 1.89 -10.83; N -2.06 6.32 8.83; Ta 4.07 -0.19 10.32; Ta -2.77 7.85 7.39; N -4.76 5.04 8.84; Ta -2.00 -2.33 -10.83; Ta 1.09 -4.41 10.32; Ta 3.47 0.23 -10.79; Ta 2.00 4.46 10.29; Ta 3.78 -3.14 10.30; Ta 0.49 -3.99 -10.79; Ta 4.37 2.76 10.31; Ta -1.31 3.69 -10.85; N 7.47 -0.46 8.85; Ta 3.19 -2.68 -10.83; Ru -4.60 6.28 -8.65; Ru -7.58 2.06 -8.65; Ta -4.29 -0.52 -10.85; N -7.74 0.82 8.84; Ta -3.06 4.92 10.26; N -0.33 -1.34 11.71; Ta -3.89 2.44 -10.87; N -0.04 1.65 11.70; Ta 3.71 3.11 -10.84; Ta -6.04 0.70 10.26; Ta 1.37 4.85 -10.84; N 2.37 -0.06 11.74; Ta -0.37 6.18 10.27; N -2.66 0.41 11.69; Al -3.06 8.42 -8.18; N 2.08 -3.01 11.74; Ta 6.48 -1.85 10.29; Ta -5.74 3.65 10.29; N 2.65 2.88 11.71; N -3.02 -2.57 11.70; N -2.35 3.39 11.65; Ta 6.77 1.08 10.30; Ta 5.93 -1.44 -10.84; Ta 3.49 -6.07 10.29; N -0.61 -4.28 11.74; Ta 6.17 1.53 -10.83; N 0.32 4.63 11.69; Ta 2.95 -5.66 -10.84; Ta -3.57 5.40 -10.88; Ta -6.56 1.18 -10.88; Ta -0.90 6.66 -10.87; N 4.79 -1.74 11.73; N 5.06 1.21 11.74; N -5.33 -0.83 11.65; N -5.01 2.11 11.70; Ta -6.31 4.09 -10.82; Ta -2.76 7.86 10.29; N 1.80 -5.96 11.73; N 4.50 -4.66 11.72; N -2.03 6.33 11.70; N -4.72 5.06 11.70; N 7.48 -0.45 11.72; N -7.70 0.85 11.70; Ta -3.33 8.31 -10.82"}, "run_times": ["relaxations with the learned potential PET-MAD, which propose the guest's sites, 3 runs (128 to 284 atoms): 53 to 233 s each on 16 vCPUs (AMD EPYC, Intel Xeon).", "r²SCAN relaxation, 2 runs (128 atoms): 128 to 169 s each on 8 vCPUs (AMD EPYC, AMD EPYC 9755).", "r²SCAN single point, with a search for lower electronic states, in the DFT code, 3 runs (128 to 284 atoms): 37 to 447 s each on one H200.", "r²SCAN single point, with a search for lower electronic states, in the DFT code (128 atoms): 699 s on 16 vCPUs (Intel Xeon).", "PBEsol stresses of the perfect crystal, for its lattice, in the DFT code (2 atoms): 5 s on 16 vCPUs (AMD EPYC).", "PBEsol single point, with a search for lower electronic states, in the DFT code (128 atoms): 196 s on 16 vCPUs (Intel Xeon).", "PBEsol single point, with a search for lower electronic states, in the DFT code, 3 runs (128 to 284 atoms): 22 to 65 s each on one H200.", "RPBE stresses of the perfect crystal, for its lattice, in the DFT code (2 atoms): 5 s on 16 vCPUs (AMD EPYC).", "RPBE single point, with a search for lower electronic states, in the DFT code (128 atoms): 147 s on 16 vCPUs (AMD EPYC).", "RPBE single point, with a search for lower electronic states, in the DFT code, 3 runs (128 to 284 atoms): 24 to 102 s each on one H100.", "r²SCAN relaxation, 2 runs (284 atoms): 19 to 44 s each on one H200.", "r²SCAN relaxation, 8 runs (284 atoms): 543 to 1,685 s each on 16 vCPUs (AMD EPYC, Intel Xeon).", "r²SCAN single point, with a search for lower electronic states, in the DFT code, 7 runs (284 atoms): 99 to 215 s each on one H100.", "r²SCAN single point, with a search for lower electronic states, in the DFT code (284 atoms): 2,345 s on 32 vCPUs (AMD EPYC).", "PBEsol single point, with a search for lower electronic states, in the DFT code, 2 runs (284 atoms): 49 to 70 s each on one H100.", "RPBE single point, with a search for lower electronic states, in the DFT code, 2 runs (284 atoms): 50 to 96 s each on one H200.", "r²SCAN relaxation, 3 runs (284 atoms): 36 to 40 s each on one H100."]}